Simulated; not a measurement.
{"formula": "CuAlGeS4", "space_group": "I-4", "property": "Seebeck coefficient against doping and temperature", "of": {"carriers": "holes"}, "method": {"name": "Boltzmann equation at a constant relaxation time, on r²SCAN's bands with spin–orbit coupling", "program": "The DFT code and BoltzTraP2 26.3.1", "known_error": "In our only tests with gaps over 1 eV in r²SCAN, on three oxides and TiCoSb, whose gaps reach 2.2 eV, it fell short of all 14 measured coefficients, typically by a third."}, "notes": ["BoltzTraP2 interpolated the bands from 284 k-points that symmetry leaves distinct, and misses further points near the edges by about 1 meV.", "Each mass is that of one parabolic band with as many holes and the same conductivity or Seebeck coefficient.", "The values without an axis are for grains of all orientations side by side.", "While one sign of carrier conducts, the coefficient depends on how the relaxation time changes with energy, and not on its length. The second set of values has scattering in proportion to the density of states, which in doped crystals missed measurements by more, nearly always falling short, and sometimes had the wrong sign.", "Doping only moves the Fermi level in the static crystal's bands, which is crude at 10²¹ per cm³. Phonon drag and polarons are left out, and whether the crystal can be so doped or so heated isn't calculated.", "The remaining notes are on the crystal's structure and ground state.", "r²SCAN puts Cu's and Ag's filled d levels too high, so such a compound's gap is typically 0.6 to 1.1 eV too narrow, and can close."], "caution": "Some of these results are doubtful; see the notes after them.", "values": {"net_doping_per_cm3": [1e+18, 1e+19, 1e+20, 1e+21], "seebeck_coefficient_microvolt_per_K": {"300 K": [783, 585, 387, 192], "600 K": [836, 638, 439, 240], "900 K": [864, 665, 467, 268]}, "seebeck_coefficient_with_scattering_by_density_of_states_microvolt_per_K": {"300 K": [700, 503, 310, 144], "600 K": [809, 611, 413, 221], "900 K": [857, 658, 460, 264]}, "seebeck_coefficient_by_axis_microvolt_per_K": {"a": {"300 K": [785, 587, 389, 195], "600 K": [842, 643, 445, 246], "900 K": [872, 674, 475, 276]}, "c": {"300 K": [780, 582, 384, 188], "600 K": [824, 626, 427, 227], "900 K": [845, 647, 448, 248]}}, "conductivity_over_relaxation_time_1e18_per_ohm_m_s": {"300 K": [0.011, 0.11, 1.0, 9.7], "600 K": [0.0071, 0.071, 0.7, 6.6], "900 K": [0.0054, 0.054, 0.53, 5.1]}, "conductivity_over_relaxation_time_by_axis_1e18_per_ohm_m_s": {"a": {"300 K": [0.01, 0.1, 1.0, 9.5], "600 K": [0.0071, 0.071, 0.71, 6.7], "900 K": [0.0056, 0.056, 0.56, 5.4]}, "c": {"300 K": [0.011, 0.11, 1.1, 10], "600 K": [0.0069, 0.069, 0.69, 6.5], "900 K": [0.0049, 0.049, 0.49, 4.6]}}, "fermi_level_below_the_valence_band_top_eV": {"300 K": [-0.17, -0.11, -0.05, 0.02], "600 K": [-0.4, -0.28, -0.16, -0.04], "900 K": [-0.65, -0.47, -0.29, -0.1]}, "conductivity_mass_in_electron_masses": {"300 K": [2.7, 2.7, 2.7, 2.9], "600 K": [4.0, 4.0, 4.0, 4.2], "900 K": [5.3, 5.3, 5.3, 5.5]}, "seebeck_mass_in_electron_masses": {"300 K": [9.4, 9.4, 9.4, 9.0], "600 K": [7.1, 7.1, 7.1, 6.7], "900 K": [5.9, 5.9, 5.8, 5.6]}, "highest_power_factor_over_relaxation_time_1e10_W_per_m_K2_s": {"300 K": 36, "600 K": 38, "900 K": 37}, "doping_at_that_power_factor_per_cm3": {"300 K": 1e+21, "600 K": 1e+21, "900 K": 1e+21}, "seebeck_coefficient_at_that_power_factor_microvolt_per_K": {"300 K": 192, "600 K": 240, "900 K": 268}, "gap_of_these_bands_eV": 2.05}, "structure": {"cell": {"a": 5.338, "c": 10.031}, "sites": [["Cu", "2a", 0, 0, 0], ["Al", "2b", 0, 0, 0.5], ["Ge", "2c", 0, 0.5, 0.25], ["S", "8g", 0.2452, 0.2498, 0.3719]], "relaxed_in": "r²SCAN", "starting_structure": "a calculated one, made by putting other elements into a structure from the Materials Project or the Crystallography Open Database and relaxing it with the learned potential PET-OMat"}, "ground_state": {"method": "r²SCAN", "program": "dft", "energy_above_hull_meV_per_atom": 0, "magnetic_order": "none"}, "notes_on_the_results": {"notes": ["The bands have a gap of 2.05 eV, against a gap of 2.06 eV without spin–orbit coupling.", "Within 0.3 eV of their top, the valence bands have maxima at Γ (one valley), at a point near k = (0.58, 0.14, 0.01) (4 valleys, 0.03 eV lower), at Γ (one valley, 0.04 eV lower), at Γ (one valley, 0.07 eV lower) and further off at other points. Here k is in the reciprocal axes of the conventional cell. Valleys with a barrier of under 15 meV between them count as one.", "The highest power factor is sought among the dopings of 10¹⁷ to 10²¹ per cm³ that give the coefficient the carriers' own sign, and leave the Fermi level within 0.5 eV of the gap. At 300, 600 and 900 K it is still rising at one of those limits."]}, "run_times": {"this_property": ["r²SCAN+SOC single point with band energies, 3 runs (7 atoms, 75 k-points): from 9 s (bands at 39 k-points) to 23 s (bands at 198 k-points) on 16 vCPUs (AMD EPYC), summing to 45 s.", "BoltzTraP2, band interpolation and Boltzmann transport (7 atoms, 16 bands, 284 irreducible k-points): 8 s on 4 vCPUs (AMD EPYC).", "BoltzTraP2, band interpolation and search for valleys (7 atoms, 16 bands, 284 irreducible k-points): 3 s on 4 vCPUs (AMD EPYC).", "Together these used 13 vCPU-minutes."]}}